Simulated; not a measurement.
{"formula": "BiCuPdSe3", "space_group": "P2_12_12_1", "property": "point defect", "of": {"defect": "F on Se's site", "site": ["Se", "4a", 0.2284, 0.1331, 0.9124]}, "method": {"name": "HSE06 supercell at one k-point, with the atoms held where r²SCAN left them after a search in PBEsol, and corrected for its size", "program": "VASP 6.6.1, with our DFT code for the band gap and the permittivities, our DFT code for the step to the valence-band top, and pydefect 0.10.1 for the correction", "known_error": "Twenty donors' levels were 0.13 eV from measured ones on average, but the eight deeper than 0.1 eV were 0.3 off and the worst 1.2. Any check of this hybrid's levels against measurement, here or in the notes, used r²SCAN's step from the supercell's highest filled level to the valence-band top. None was repeated with the hybrid's own step, which is used here. That step is calculated in our DFT code, and is taken to be the same in VASP."}, "notes": ["Charges from +1 to −3 were calculated, in a supercell of 48 atoms whose images lie 9.5 Å apart. There, at one mean-value k-point, away from Γ, VASP relaxed 22 defect structures with PBEsol, and then, with r²SCAN, the best at each charge that the defect held. A relaxation stops, often at its first step in the second functional, once it is predicted to gain under 4 meV more in the first or 8 meV in the second, and that gain is counted. One that runs out of steps may have up to 50 meV left. The size correction (after Kumagai and Oba) uses a static permittivity of 29 to 35 by axis, from our DFT code's perturbation theory with r²SCAN. That functional gives this crystal a direct gap of only 0.53 eV, so the permittivity is a rough one, from a coarse k-mesh that avoids the points of high symmetry. Of three sites it is on the one that is lowest at a charge of +1, by 0.26 and 0.33 eV in PBEsol. Its other charges were started only there, and on another site its levels may differ.", "Only the nearest neighbours are listed, so longer bonds may be left out.", "The remaining notes are on the crystal's structure and ground state.", "r²SCAN puts Cu's and Ag's filled d levels too high, so such a compound's gap is typically 0.6 to 1.1 eV too narrow, and can close."], "caution": "The crystal's structure or ground state is in some doubt; see the notes after the results.", "structure": {"cell": {"a": 5.125, "b": 8.054, "c": 13.437}, "sites": [["Bi", "4a", 0.0879, 0.1216, 0.1326], ["Cu", "4a", 0.0301, 0.1147, 0.4393], ["Pd", "4a", 0.0068, 0.6342, 0.7503], ["Se", "4a", 0.2284, 0.1331, 0.9124], ["Se", "4a", 0.2331, 0.6331, 0.9142], ["Se", "4a", 0.2463, 0.3822, 0.7026]], "relaxed_in": "r²SCAN", "starting_structure": "a measured one from the Crystallography Open Database"}, "values": {"host_band_gap_eV": 1.0, "stable_charges": [1, -1], "transition_levels": [{"charges": "+1/-1", "above_valence_band_eV": 0.69, "below_conduction_band_eV": 0.31}]}, "ground_state": {"method": "r²SCAN", "program": "our DFT code", "energy_above_hull_meV_per_atom": 0, "magnetic_order": "none"}, "notes_on_the_results": {"notes": ["VASP then ran HSE06 on four of the defect's structures and on the perfect cell, with the atoms held. Those are the states that were stable in r²SCAN or might become so, and the hybrid hasn't tested any other charge. The valence-band top is the perfect cell's highest level, moved by HSE06's own step from its k-point to the true top, and the gap of 1.0 eV is HSE06's by our DFT code. These values leave out spin–orbit coupling, which narrows the ground state's gap by 0.09 eV. The step from the perfect cell's highest filled level to the valence-band top is 0.14 eV, by two HSE06 runs in our DFT code on r²SCAN's structures: the perfect supercell at its one k-point, and the crystal's own cell on a k-mesh. Having only one k-point shifts that level, usually downwards through the exact exchange, and counting the step from it cancels that error.", "As the Fermi level rises through the gap, the defect's charge goes from +1 to −1. (+1/−1) lies 0.69 eV above the valence-band top and 0.31 eV below the conduction-band bottom. It takes more than one electron at once (negative U), and there the charge 0 lies 0.31 eV higher by a hydrogen-like estimate.", "Counting from the valence-band top, the study from r²SCAN's energies, in the same gap, has (+1/−1) at 0.75 eV.", "At a charge of +1, it has 1 Bi at 2.20 Å and 1 Pd at 2.27 Å, where Se had 1 Cu at 2.38 Å, 1 Pd at 2.50 Å and 2 Bi at 2.77 to 3.05 Å (of which 1 Bi is now 3.52 Å away and 1 Cu is now 3.67 Å away), and lies 0.5 Å off the site, and one Cu atom has moved 1.0 Å away from the defect's site. At a charge of −1, it has 1 Cu at 2.15 Å and 2 Bi at 2.35 to 2.56 Å, where Se had 1 Cu at 2.38 Å, 1 Pd at 2.50 Å and 2 Bi at 2.77 to 3.05 Å (of which 1 Pd is now 3.47 Å away), and lies 1.1 Å off the site, and one Bi atom has moved 1.1 Å towards the defect's site.", "At a charge of −1 the extra electrons spread widely from each of the search's usual starting structures that settled in PBEsol, whose conduction band lies too low. So four distorted starting structures were relaxed again at a k-point where that band lies 0.12 eV higher. The lowest structure that kept those electrons localised was relaxed in r²SCAN at the usual k-point, and kept them there too.", "The remaining notes are on the crystal's structure and ground state.", "The ground state's band edges weren't searched for again with spin–orbit coupling, so its gap with that may be too wide."]}, "run_times": {"this_property": ["Our DFT code, HSE06 single point with band energies (24 atoms, 30 k-points, bands at 9 k-points): 12 min on 32 vCPUs (AMD EPYC).", "Our DFT code, r²SCAN single point with band energies (24 atoms, 54 k-points, bands at 4 k-points): 23 s on 16 vCPUs (AMD EPYC).", "Our DFT code, r²SCAN DFPT permittivity and Born charges with their ground state (24 atoms, 30 k-points): 36 min on 16 vCPUs (AMD EPYC).", "Our DFT code, r²SCAN DFPT Γ-point phonons with their ground state (24 atoms, 30 k-points): 6.2 h on 16 vCPUs (AMD EPYC).", "pydefect, finite-size charge corrections, 26 runs: 2 to 3 s each on 4 vCPUs (AMD EPYC), summing to 63 s.", "Our DFT code, HSE06 single point of the perfect supercell for the step to the valence-band top (48 atoms, 1 k-point): 78 s on 16 vCPUs (Intel Xeon).", "Our DFT code, HSE06 single point with band edges for the step to the valence-band top (24 atoms, 30 k-points): 3.1 min on 16 vCPUs (Intel Xeon).", "Its runs, timed or not, include those on the perfect crystal, and the semilocal search for the defect's structures."]}}